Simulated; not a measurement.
{"formula": "TbScO3", "space_group": "Pnma", "property": "the band gap in LAK, TASK, mTASK or HLE17, semilocal stand-ins for a hybrid", "method": {"name": "a meta-GGA made for gaps, starting from the crystal as relaxed in r²SCAN", "program": "VASP 6.6.1", "settings": {"functional": "mTASK"}, "run_in": "mTASK", "in_general": "Each meta-GGA is self-consistent on the ground state's structure and magnetic order, without spin–orbit coupling. Against measured gaps, our mean signed errors for s–p semiconductors and for insulators over 4.5 eV were: TASK +0.1 and −0.5 eV, mTASK +0.4 and +0.5, LAK −0.2 and −2.4, HLE17 −0.3 and −1.7, and r²SCAN −0.6 and −2.5. All were low for oxides with empty d shells, and TASK averaged −0.7 in oxides and fluorides. VASP gives the levels, and our own scripts find the band edges. Any check in GPAW calls Libxc through a wrapper of our own for LAK and HLE17, and makes some of its PAW files afresh.", "caveats": ["Our PAW files hold the 4f electrons of Tb in the core, as those of a trivalent ion, so its 4f moments and levels are left out unless a method treats that shell by name."]}, "values": {"band_gap_in_mTASK_in_eV": 6.09, "excess_of_the_least_direct_gap_over_the_band_gap_in_mTASK_in_eV": 0}, "structure": {"cell": {"a": 5.726, "b": 7.915, "c": 5.434}, "sites": [["Tb", "4c", 0.063, 0.25, 0.4802], ["Sc", "4a", 0, 0, 0], ["O", "4c", 0.4464, 0.25, 0.627], ["O", "8d", 0.1945, 0.5664, 0.6919]], "relaxed_in": "r²SCAN", "starting_structure": "a measured one from the Crystallography Open Database"}, "notes_on_the_results": {"notes": ["Band gap in mTASK, by VASP, on the structure that r²SCAN gave: 6.09 eV, direct, at Γ.", "Band gap in r²SCAN itself, by our DFT code in the ground state: 5.07 eV, direct, at Γ."]}, "run_times": {"this_calculation": ["VASP, mTASK ground state and band-edge search (20 atoms, 36 k-points): 7.1 min on 16 vCPUs (AMD EPYC)."]}}